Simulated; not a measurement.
{"formula": "Mg3PdGa3", "space_group": "C2/m", "property": "orbital make-up of the electronic states", "method": {"name": "r²SCAN, with Löwdin's projections of the states", "program": "our DFT code", "known_error": "In our tests on 61 crystals, our DFT code and VASP agreed within 0.05 eV on a centre and 1 point on a share nine times in ten, but another choice of orbitals often changes a share by 10 to 60% of itself, and typically moves a centre by 0.1 eV, or by 0.3 for an early metal's d and 0.7 for a metal's p."}, "notes": ["Our DFT code projects the states on free atoms' orbitals, made orthogonal by Löwdin's method, and our own script averages over energy, so counts and shares are approximate.", "A shell's centre is the mean energy of the middle 80% of its filled states, over all its element's atoms, and its marks are the means around their 10% and 90% points. Its count includes its share of the bonds, so a formally empty shell has one too.", "Energies are from the Fermi level, and states are counted down to −12 eV, or −17 for Ga 4s and Ga 4p. A shell may have gaps between its marks, so its centre is a mean and needn't be a level. Weight in a distant band can pull a mark far out, and the centre too.", "Densities of states are of both spins, and are converged to about 5%, except beside narrow peaks and in dips. Those at the Fermi level are averaged over about 0.1 eV, so beside a steep edge they take in its tail.", "The rest of the states lies in shells that aren't named, such as most elements' outer s, or in no orbital, as between the atoms. Most metals' empty p shells aren't projected on, so their neighbours' counts and shares take in part of that weight."], "structure": {"cell": {"a": 10.101, "b": 3.373, "c": 15.252, "beta": 104.79}, "sites": [["Mg", "4i", 0.0055, 0, 0.132], ["Mg", "4i", 0.1285, 0, 0.4247], ["Mg", "4i", 0.2472, 0, 0.7297], ["Pd", "4i", 0.2865, 0, 0.1342], ["Ga", "4i", 0.3548, 0, 0.9776], ["Ga", "4i", 0.3973, 0, 0.4263], ["Ga", "4i", 0.485, 0, 0.2803]], "relaxed_in": "r²SCAN", "starting_structure": "a calculated one from the Alexandria database"}, "values": {"filled_shells": {"Pd 4d": {"electrons_per_atom": 9.4, "centre_eV": -3.7, "lower_mark_eV": -4.9, "upper_mark_eV": -2.4}, "Ga 4s": {"electrons_per_atom": 1.4, "centre_eV": -6.42, "lower_mark_eV": -9.4, "upper_mark_eV": -1.9}, "Ga 4p": {"electrons_per_atom": 2.8, "centre_eV": -3.13, "lower_mark_eV": -7.2, "upper_mark_eV": -0.6}}, "states_at_the_fermi_level_per_eV_per_atom": 0.25, "mean_states_per_eV_per_atom_in_ranges_from_the_fermi_level": {"−1.5 to 0 eV": 0.34, "−0.3 to 0 eV": 0.24, "0 to 0.3 eV": 0.24, "0 to 1.5 eV": 0.29}, "shares_at_the_fermi_level_percent": {"Ga 4p": 61, "Ga 4s": 10, "Pd 4d": 7, "the rest": 22}, "states_at_the_fermi_level_per_eV_per_atom_of_its_element": {"Pd 4d": 0.12, "Ga 4s": 0.058, "Ga 4p": 0.35}}, "ground_state": {"method": "r²SCAN", "program": "our DFT code", "energy_above_hull_meV_per_atom": 11, "magnetic_order": "none"}, "notes_on_the_results": {"notes": ["Within 1.5 eV of the Fermi level the density of states, per eV and atom and averaged over about 0.1 eV, is highest (0.40) at −1.45 eV. Within 1.5 eV of the Fermi level it is lowest (0.23) at −0.10 eV."]}, "run_times": {"this_property": ["Our DFT code, r²SCAN single point with density of states (14 atoms, 11×11×11 k-mesh, 21×21×21 k-mesh for the density of states): 5.0 min on 16 vCPUs (AMD EPYC)."]}}